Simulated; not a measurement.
{"material": "amorphous Y₀.₆Si₀.₄O₁.₇ on 4H-SiC", "family": "amorphous insulators on GaN and silicon carbide", "design": {"channel": "4H-SiC", "host": "Y", "guest": "Si", "share": 0.4, "nitrogen": 0}, "what": "one periodic stack of amorphous Y₀.₆Si₀.₄O₁.₇ and 4H-SiC(0001), with two interfaces", "formula": "Y22C120H24O75Si135", "method": "Quenched from the melt with the learned potential PET-MAD, and partly relaxed in r²SCAN with the channel's inner planes held. The barriers use this stack's line-up, HSE06 edges for the channel, and dielectric-dependent PBE0 edges for the vibrating glass. The channel is two mirrored halves, whose backs are capped with hydrogen and face each other across a gap.", "check_against_measurements": {"summary": "Barriers for holes were compared with 18 photoemission values from three groups, mostly of simple oxides on GaN. A change of insulator within one group's values was 0.63 eV off, against 1.03 eV for predicting no change, but among the metal oxides alone it was hardly better than predicting no change. Barriers for electrons failed the same check (1.6 eV off, no better than no change), and oxynitrides, the interface's own dipole and the other properties are unchecked.", "properties": {"barrier for holes": {"bar": "missed, with an error in a change of 0.63 eV, where 0.5 was allowed and predicting no change gives 1.03", "least_change_taken_as_resolved": "0.65 eV"}}, "failed": {"barrier for electrons": "an error in a change of 1.63 eV, against a bar of 0.50 and 1.60 for predicting no change"}}, "known_limit": "Against 12 measured cases on GaN and SiC, ten of this method's conduction edges were within about 0.8 eV, as often high as low. MgO's was about 3 eV too low, and that of an oxide of Al and Ti 1.5 eV too high. So a change in the barrier for electrons between insulators was no better than predicting none.", "caveats": ["By our own rule, a cell is partly crystallised if its cations' strongest Bragg peak is over half a perfect crystal's. Glassy ones have 0.15 to 0.4 of it, and some lie between.", "The hybrid's gaps of these glasses can miss those of real films by about 2 eV either way. Silica's is 9.9 eV against a measured 8.9 (Afanas'ev and Stesmans, 2000), and MgO's barriers on GaN are 2.3 eV for holes and 0.1 for electrons, against a measured 1.2 and 2.8 (Supardan and colleagues, 2019)."], "quench_ps": 13.8, "partly_crystallised": false, "strongest_bragg_peak_of_the_cations": 0.188, "barriers_ev": {"electrons": 0.899, "holes": 2.871}, "r2scan_gap_at_one_k_point_ev": 3.094, "largest_force_left_ev_angstrom": 0.094, "structure_from_learned_potential": {"lattice_angstrom": [[9.228, 5.328, 0.0], [-9.228, 5.328, 0.0], [0.0, 0.0, 44.945]], "sites_fractional": [["Si", 0.9973, 0.4981, 0.6105], ["Si", 0.1619, 0.8281, 0.6103], ["Si", 0.0082, 0.0044, 0.6106], ["Si", 0.1728, 0.3459, 0.6094], ["Si", 0.3362, 0.6713, 0.6061], ["Si", 0.3359, 0.1717, 0.6121], ["Si", 0.4969, 0.5054, 0.61], ["Si", 0.6682, 0.8358, 0.6064], ["Si", 0.4984, 0.9972, 0.6096], ["Si", 0.6663, 0.3377, 0.6129], ["Si", 0.8327, 0.6723, 0.6099], ["Si", 0.8353, 0.1696, 0.6115], ["C", 0.1652, 0.6649, 0.5956], ["C", 0.332, 0.0008, 0.5975], ["C", 0.1717, 0.1747, 0.597], ["C", 0.3358, 0.5052, 0.5939], ["C", 0.502, 0.8375, 0.5936], ["C", 0.5012, 0.338, 0.5975], ["C", 0.6651, 0.6673, 0.5952], ["C", 0.8381, 0.004, 0.5965], ["C", 0.6661, 0.1689, 0.5979], ["C", 0.8318, 0.5021, 0.5969], ["C", 0.0008, 0.8355, 0.5954], ["C", 0.0002, 0.3338, 0.5961], ["Si", 0.1656, 0.666, 0.5536], ["Si", 0.3329, 0.0004, 0.5545], ["Si", 0.1677, 0.1681, 0.5544], ["Si", 0.3337, 0.5003, 0.5527], ["Si", 0.5003, 0.8344, 0.5524], ["Si", 0.5004, 0.3341, 0.5546], ["Si", 0.6663, 0.6661, 0.5534], ["Si", 0.8349, 0.0013, 0.554], ["Si", 0.6666, 0.1675, 0.5546], ["Si", 0.8326, 0.5, 0.5545], ["Si", 0.0001, 0.8336, 0.5538], ["Si", 0.9998, 0.3331, 0.554], ["C", 0.1667, 0.5, 0.5398], ["C", 0.3333, 0.8333, 0.5398], ["C", 0.1667, 1.0, 0.5398], ["C", 0.3333, 0.3333, 0.5398], ["C", 0.5, 0.6667, 0.5398], ["C", 0.5, 0.1667, 0.5398], ["C", 0.6667, 0.5, 0.5398], ["C", 0.8333, 0.8333, 0.5398], ["C", 0.6667, 1.0, 0.5398], ["C", 0.8333, 0.3333, 0.5398], ["C", 0.0, 0.6667, 0.5398], ["C", 0.0, 0.1667, 0.5398], ["Si", 0.1667, 0.5, 0.4977], ["Si", 0.3333, 0.8333, 0.4977], ["Si", 0.1667, 1.0, 0.4977], ["Si", 0.3333, 0.3333, 0.4977], ["Si", 0.5, 0.6667, 0.4977], ["Si", 0.5, 0.1667, 0.4977], ["Si", 0.6667, 0.5, 0.4977], ["Si", 0.8333, 0.8333, 0.4977], ["Si", 0.6667, 1.0, 0.4977], ["Si", 0.8333, 0.3333, 0.4977], ["Si", 0.0, 0.6667, 0.4977], ["Si", 0.0, 0.1667, 0.4977], ["C", 0.1667, 0.6667, 0.4837], ["C", 0.3333, 0.0, 0.4837], ["C", 0.1667, 0.1667, 0.4837], ["C", 0.3333, 0.5, 0.4837], ["C", 0.5, 0.8333, 0.4837], ["C", 0.5, 0.3333, 0.4837], ["C", 0.6667, 0.6667, 0.4837], ["C", 0.8333, 0.0, 0.4837], ["C", 0.6667, 0.1667, 0.4837], ["C", 0.8333, 0.5, 0.4837], ["C", 0.0, 0.8333, 0.4837], ["C", 0.0, 0.3333, 0.4837], ["Si", 0.1667, 0.6667, 0.4417], ["Si", 0.3333, 0.0, 0.4417], ["Si", 0.1667, 0.1667, 0.4417], ["Si", 0.3333, 0.5, 0.4417], ["Si", 0.5, 0.8333, 0.4417], ["Si", 0.5, 0.3333, 0.4417], ["Si", 0.6667, 0.6667, 0.4417], ["Si", 0.8333, 0.0, 0.4417], ["Si", 0.6667, 0.1667, 0.4417], ["Si", 0.8333, 0.5, 0.4417], ["Si", 0.0, 0.8333, 0.4417], ["Si", 0.0, 0.3333, 0.4417], ["C", 1.0, 0.5, 0.4278], ["C", 0.1667, 0.8333, 0.4278], ["C", 0.0, 0.0, 0.4278], ["C", 0.1667, 0.3333, 0.4278], ["C", 0.3333, 0.6667, 0.4278], ["C", 0.3333, 0.1667, 0.4278], ["C", 0.5, 0.5, 0.4278], ["C", 0.6667, 0.8333, 0.4278], ["C", 0.5, 1.0, 0.4278], ["C", 0.6667, 0.3333, 0.4278], ["C", 0.8333, 0.6667, 0.4278], ["C", 0.8333, 0.1667, 0.4278], ["Si", 1.0, 0.5, 0.3856], ["Si", 0.1667, 0.8333, 0.3856], ["Si", 0.0, 0.0, 0.3856], ["Si", 0.1667, 0.3333, 0.3856], ["Si", 0.3333, 0.6667, 0.3856], ["Si", 0.3333, 0.1667, 0.3856], ["Si", 0.5, 0.5, 0.3856], ["Si", 0.6667, 0.8333, 0.3856], ["Si", 0.5, 1.0, 0.3856], ["Si", 0.6667, 0.3333, 0.3856], ["Si", 0.8333, 0.6667, 0.3856], ["Si", 0.8333, 0.1667, 0.3856], ["C", 0.1667, 0.6667, 0.3716], ["C", 0.3333, 0.0, 0.3716], ["C", 0.1667, 0.1667, 0.3716], ["C", 0.3333, 0.5, 0.3716], ["C", 0.5, 0.8333, 0.3716], ["C", 0.5, 0.3333, 0.3716], ["C", 0.6667, 0.6667, 0.3716], ["C", 0.8333, 0.0, 0.3716], ["C", 0.6667, 0.1667, 0.3716], ["C", 0.8333, 0.5, 0.3716], ["C", 0.0, 0.8333, 0.3716], ["C", 0.0, 0.3333, 0.3716], ["H", 0.1667, 0.6667, 0.3478], ["H", 0.3333, 0.0, 0.3478], ["H", 0.1667, 0.1667, 0.3478], ["H", 0.3333, 0.5, 0.3478], ["H", 0.5, 0.8333, 0.3478], ["H", 0.5, 0.3333, 0.3478], ["H", 0.6667, 0.6667, 0.3478], ["H", 0.8333, 0.0, 0.3478], ["H", 0.6667, 0.1667, 0.3478], ["H", 0.8333, 0.5, 0.3478], ["H", 0.0, 0.8333, 0.3478], ["H", 0.0, 0.3333, 0.3478], ["Si", 0.9984, 0.4955, 0.9999], ["Si", 0.1659, 0.827, 0.9997], ["Si", 0.9996, 0.9995, 0.0014], ["Si", 0.1627, 0.3382, 0.9986], ["Si", 0.3362, 0.6698, 0.0012], ["Si", 0.3284, 0.163, 0.9995], ["Si", 0.4972, 0.4989, 0.9985], ["Si", 0.6657, 0.8307, 0.0035], ["Si", 0.4983, 1.0, 0.9997], ["Si", 0.6618, 0.3286, 0.997], ["Si", 0.8292, 0.6632, 0.9975], ["Si", 0.83, 0.1611, 0.001], ["C", 0.1651, 0.6623, 0.0144], ["C", 0.3296, 0.9964, 0.014], ["C", 0.1649, 0.17, 0.013], ["C", 0.3317, 0.4999, 0.0134], ["C", 0.5009, 0.8349, 0.0149], ["C", 0.4979, 0.3313, 0.0126], ["C", 0.6655, 0.6631, 0.0141], ["C", 0.8328, 0.998, 0.016], ["C", 0.6656, 0.1666, 0.0133], ["C", 0.8304, 0.4973, 0.012], ["C", 0.9988, 0.8298, 0.0125], ["C", 0.9956, 0.3297, 0.0141], ["Si", 0.1663, 0.6659, 0.0562], ["Si", 0.3325, 0.9993, 0.0558], ["Si", 0.1666, 0.1679, 0.0556], ["Si", 0.333, 0.4996, 0.0557], ["Si", 0.5, 0.8338, 0.0566], ["Si", 0.5001, 0.3331, 0.0551], ["Si", 0.6667, 0.6654, 0.056], ["Si", 0.8334, 0.0, 0.0571], ["Si", 0.6665, 0.1673, 0.0556], ["Si", 0.8323, 0.4993, 0.0551], ["Si", 0.9997, 0.8322, 0.0555], ["Si", 0.9993, 0.3327, 0.0561], ["C", 0.1667, 0.5, 0.0699], ["C", 0.3333, 0.8333, 0.0699], ["C", 0.1667, 1.0, 0.0699], ["C", 0.3333, 0.3333, 0.0699], ["C", 0.5, 0.6667, 0.0699], ["C", 0.5, 0.1667, 0.0699], ["C", 0.6667, 0.5, 0.0699], ["C", 0.8333, 0.8333, 0.0699], ["C", 0.6667, 1.0, 0.0699], ["C", 0.8333, 0.3333, 0.0699], ["C", 0.0, 0.6667, 0.0699], ["C", 0.0, 0.1667, 0.0699], ["Si", 0.1667, 0.5, 0.112], ["Si", 0.3333, 0.8333, 0.112], ["Si", 0.1667, 1.0, 0.112], ["Si", 0.3333, 0.3333, 0.112], ["Si", 0.5, 0.6667, 0.112], ["Si", 0.5, 0.1667, 0.112], ["Si", 0.6667, 0.5, 0.112], ["Si", 0.8333, 0.8333, 0.112], ["Si", 0.6667, 1.0, 0.112], ["Si", 0.8333, 0.3333, 0.112], ["Si", 0.0, 0.6667, 0.112], ["Si", 0.0, 0.1667, 0.112], ["C", 0.1667, 0.6667, 0.1261], ["C", 0.3333, 0.0, 0.1261], ["C", 0.1667, 0.1667, 0.1261], ["C", 0.3333, 0.5, 0.1261], ["C", 0.5, 0.8333, 0.1261], ["C", 0.5, 0.3333, 0.1261], ["C", 0.6667, 0.6667, 0.1261], ["C", 0.8333, 0.0, 0.1261], ["C", 0.6667, 0.1667, 0.1261], ["C", 0.8333, 0.5, 0.1261], ["C", 0.0, 0.8333, 0.1261], ["C", 0.0, 0.3333, 0.1261], ["Si", 0.1667, 0.6667, 0.1681], ["Si", 0.3333, 0.0, 0.1681], ["Si", 0.1667, 0.1667, 0.1681], ["Si", 0.3333, 0.5, 0.1681], ["Si", 0.5, 0.8333, 0.1681], ["Si", 0.5, 0.3333, 0.1681], ["Si", 0.6667, 0.6667, 0.1681], ["Si", 0.8333, 0.0, 0.1681], ["Si", 0.6667, 0.1667, 0.1681], ["Si", 0.8333, 0.5, 0.1681], ["Si", 0.0, 0.8333, 0.1681], ["Si", 0.0, 0.3333, 0.1681], ["C", 1.0, 0.5, 0.1819], ["C", 0.1667, 0.8333, 0.1819], ["C", 0.0, 0.0, 0.1819], ["C", 0.1667, 0.3333, 0.1819], ["C", 0.3333, 0.6667, 0.1819], ["C", 0.3333, 0.1667, 0.1819], ["C", 0.5, 0.5, 0.1819], ["C", 0.6667, 0.8333, 0.1819], ["C", 0.5, 1.0, 0.1819], ["C", 0.6667, 0.3333, 0.1819], ["C", 0.8333, 0.6667, 0.1819], ["C", 0.8333, 0.1667, 0.1819], ["Si", 1.0, 0.5, 0.2241], ["Si", 0.1667, 0.8333, 0.2241], ["Si", 0.0, 0.0, 0.2241], ["Si", 0.1667, 0.3333, 0.2241], ["Si", 0.3333, 0.6667, 0.2241], ["Si", 0.3333, 0.1667, 0.2241], ["Si", 0.5, 0.5, 0.2241], ["Si", 0.6667, 0.8333, 0.2241], ["Si", 0.5, 1.0, 0.2241], ["Si", 0.6667, 0.3333, 0.2241], ["Si", 0.8333, 0.6667, 0.2241], ["Si", 0.8333, 0.1667, 0.2241], ["C", 0.1667, 0.6667, 0.2381], ["C", 0.3333, 0.0, 0.2381], ["C", 0.1667, 0.1667, 0.2381], ["C", 0.3333, 0.5, 0.2381], ["C", 0.5, 0.8333, 0.2381], ["C", 0.5, 0.3333, 0.2381], ["C", 0.6667, 0.6667, 0.2381], ["C", 0.8333, 0.0, 0.2381], ["C", 0.6667, 0.1667, 0.2381], ["C", 0.8333, 0.5, 0.2381], ["C", 0.0, 0.8333, 0.2381], ["C", 0.0, 0.3333, 0.2381], ["H", 0.1667, 0.6667, 0.2619], ["H", 0.3333, 0.0, 0.2619], ["H", 0.1667, 0.1667, 0.2619], ["H", 0.3333, 0.5, 0.2619], ["H", 0.5, 0.8333, 0.2619], ["H", 0.5, 0.3333, 0.2619], ["H", 0.6667, 0.6667, 0.2619], ["H", 0.8333, 0.0, 0.2619], ["H", 0.6667, 0.1667, 0.2619], ["H", 0.8333, 0.5, 0.2619], ["H", 0.0, 0.8333, 0.2619], ["H", 0.0, 0.3333, 0.2619], ["O", 0.367, 0.6849, 0.6428], ["Y", 0.0695, 0.8996, 0.8569], ["O", 0.8372, 0.1746, 0.6481], ["Y", 0.9148, 0.4187, 0.7483], ["O", 0.9255, 0.9595, 0.824], ["Si", 0.4019, 0.1555, 0.7356], ["O", 0.004, 0.6644, 0.8749], ["O", 0.6035, 0.806, 0.7925], ["O", 0.6559, 0.32, 0.9598], ["O", 0.3515, 0.8137, 0.794], ["O", 0.1971, 0.5619, 0.686], ["O", 0.1964, 0.394, 0.6453], ["Y", 0.0553, 0.8263, 0.7427], ["O", 0.6988, 0.3302, 0.7795], ["O", 0.3433, 0.175, 0.6487], ["O", 0.6652, 0.6977, 0.8507], ["Y", 0.3867, 0.0143, 0.8155], ["Y", 0.6672, 0.1617, 0.6816], ["O", 0.1883, 0.0286, 0.8127], ["O", 0.9482, 0.1061, 0.6995], ["O", 0.3486, 0.696, 0.9649], ["O", 0.6697, 0.0709, 0.7412], ["O", 0.1686, 0.8025, 0.9631], ["O", 0.0685, 0.347, 0.7369], ["O", 0.4441, 0.7444, 0.8418], ["Y", 0.7951, 0.0749, 0.8215], ["O", 0.9772, 0.9514, 0.77], ["O", 0.8464, 0.3587, 0.7031], ["Si", 0.973, 0.591, 0.8413], ["O", 0.9288, 0.3426, 0.9173], ["O", 0.4719, 0.5094, 0.6468], ["O", 0.4253, 0.3159, 0.7376], ["O", 0.3195, 0.4168, 0.6945], ["O", 0.303, 0.8412, 0.7047], ["Y", 0.5485, 0.8219, 0.7328], ["Si", 0.5895, 0.7853, 0.8641], ["O", 0.3408, 0.5518, 0.7965], ["O", 0.4989, 0.5148, 0.9629], ["O", 0.8251, 0.6832, 0.646], ["Y", 0.7623, 0.7236, 0.8023], ["O", 0.6961, 0.9611, 0.8634], ["Si", 0.8304, 0.9869, 0.9528], ["Y", 0.4412, 0.1231, 0.9332], ["O", 0.7641, 0.8246, 0.7252], ["O", 0.0644, 0.6284, 0.7274], ["O", 0.9843, 0.4849, 0.6464], ["O", 0.2742, 0.9092, 0.8565], ["Y", 0.846, 0.896, 0.6774], ["O", 0.9632, 0.7147, 0.8211], ["Y", 0.9248, 0.1103, 0.7454], ["Y", 0.5421, 0.4456, 0.8631], ["Y", 0.9127, 0.5929, 0.6773], ["O", 0.2308, 0.0403, 0.7315], ["O", 0.0011, 0.8228, 0.6974], ["Y", 0.0271, 0.3212, 0.6815], ["O", 0.0018, 0.4875, 0.9633], ["O", 0.8138, 0.9515, 0.9183], ["O", 0.6566, 0.833, 0.6431], ["Si", 0.2386, 0.2674, 0.8891], ["O", 0.5067, 0.7101, 0.8948], ["O", 0.3172, 0.1518, 0.9637], ["O", 0.7025, 0.5566, 0.7032], ["O", 0.8176, 0.6529, 0.9608], ["Si", 0.2639, 0.7506, 0.9431], ["O", 0.5516, 0.6081, 0.7463], ["O", 0.3196, 0.6502, 0.7389], ["O", 0.4729, 0.1581, 0.7023], ["O", 0.6061, 0.0697, 0.8038], ["O", 0.8228, 0.6496, 0.7567], ["Y", 0.9156, 0.1537, 0.8916], ["O", 0.6581, 0.3363, 0.65], ["Si", 0.7072, 0.6502, 0.7323], ["O", 0.8283, 0.1318, 0.9643], ["O", 0.6846, 0.8432, 0.9665], ["Si", 0.6518, 0.1501, 0.7717], ["Si", 0.087, 0.4191, 0.9352], ["O", 0.0247, 0.0059, 0.6465], ["Y", 0.3156, 0.442, 0.7467], ["O", 0.8431, 0.2145, 0.7783], ["Si", 0.6738, 0.372, 0.8138], ["Y", 0.159, 0.3916, 0.8261], ["Y", 0.6303, 0.6642, 0.9306], ["Si", 0.0586, 0.0453, 0.7996], ["O", 0.331, 0.8681, 0.9164], ["O", 0.0973, 0.2093, 0.7922], ["O", 0.4975, 0.9665, 0.6468], ["Y", 0.264, 0.7212, 0.8762], ["O", 0.1506, 0.3614, 0.9625], ["O", 0.9535, 0.2423, 0.8477], ["O", 0.4721, 0.6904, 0.6866], ["O", 0.1133, 0.568, 0.8372], ["O", 0.4942, 0.0041, 0.9641], ["O", 0.1497, 0.8084, 0.6461], ["Si", 0.4316, 0.7272, 0.8038], ["Y", 0.8293, 0.4877, 0.9312], ["O", 0.6289, 0.943, 0.6893], ["O", 0.6788, 0.5193, 0.903], ["Y", 0.2272, 0.9766, 0.6784], ["O", 0.3018, 0.3763, 0.8592], ["O", 0.3825, 0.2635, 0.8993], ["Y", 0.4951, 0.3704, 0.6827], ["O", 0.5437, 0.2528, 0.8346], ["O", 0.1034, 0.1057, 0.8804], ["O", 0.1774, 0.595, 0.9223], ["O", 0.8261, 0.4356, 0.8334], ["Si", 0.3371, 0.5377, 0.6681], ["O", 0.6334, 0.4986, 0.8132], ["Si", 0.2265, 0.6733, 0.7135], ["O", 0.1515, 0.3344, 0.9082], ["O", 0.9785, 0.9967, 0.9651], ["O", 0.4714, 0.1098, 0.7632], ["Si", 0.5223, 0.8307, 0.6627]]}, "structure_after_r2scan": {"lattice_angstrom": [[9.228, 5.328, 0.0], [-9.228, 5.328, 0.0], [0.0, 0.0, 44.945]], "sites_fractional": [["Si", 0.9979, 0.4975, 0.6103], ["Si", 0.1618, 0.8273, 0.6101], ["Si", 0.0073, 0.0034, 0.6103], ["Si", 0.1728, 0.3444, 0.6092], ["Si", 0.3361, 0.6701, 0.6062], ["Si", 0.3355, 0.17, 0.6121], ["Si", 0.497, 0.5039, 0.6097], ["Si", 0.6677, 0.8347, 0.6065], ["Si", 0.4982, 0.9958, 0.6094], ["Si", 0.6663, 0.3365, 0.6124], ["Si", 0.8329, 0.6714, 0.6099], ["Si", 0.8358, 0.1685, 0.6111], ["C", 0.1658, 0.6645, 0.5956], ["C", 0.332, 0.9997, 0.5975], ["C", 0.1714, 0.1735, 0.597], ["C", 0.3358, 0.5044, 0.5938], ["C", 0.5017, 0.8361, 0.5936], ["C", 0.5009, 0.3366, 0.5974], ["C", 0.6652, 0.6667, 0.5953], ["C", 0.8372, 0.0026, 0.5963], ["C", 0.666, 0.1677, 0.5978], ["C", 0.8322, 0.5016, 0.5968], ["C", 0.0007, 0.8347, 0.5953], ["C", 0.0006, 0.3332, 0.596], ["Si", 0.1657, 0.6658, 0.5536], ["Si", 0.3329, 0.0002, 0.5545], ["Si", 0.1677, 0.1679, 0.5544], ["Si", 0.3337, 0.5002, 0.5528], ["Si", 0.5002, 0.8341, 0.5525], ["Si", 0.5002, 0.3339, 0.5546], ["Si", 0.6663, 0.6659, 0.5534], ["Si", 0.8347, 0.001, 0.5539], ["Si", 0.6665, 0.1671, 0.5546], ["Si", 0.8327, 0.5, 0.5544], ["Si", 0.0001, 0.8334, 0.5538], ["Si", 0.9999, 0.3329, 0.554], ["C", 0.1667, 0.5, 0.5398], ["C", 0.3333, 0.8333, 0.5398], ["C", 0.1667, 1.0, 0.5398], ["C", 0.3333, 0.3333, 0.5398], ["C", 0.5, 0.6667, 0.5398], ["C", 0.5, 0.1667, 0.5398], ["C", 0.6667, 0.5, 0.5398], ["C", 0.8333, 0.8333, 0.5398], ["C", 0.6667, 1.0, 0.5398], ["C", 0.8333, 0.3333, 0.5398], ["C", 0.0, 0.6667, 0.5398], ["C", 0.0, 0.1667, 0.5398], ["Si", 0.1667, 0.5, 0.4977], ["Si", 0.3333, 0.8333, 0.4977], ["Si", 0.1667, 1.0, 0.4977], ["Si", 0.3333, 0.3333, 0.4977], ["Si", 0.5, 0.6667, 0.4977], ["Si", 0.5, 0.1667, 0.4977], ["Si", 0.6667, 0.5, 0.4977], ["Si", 0.8333, 0.8333, 0.4977], ["Si", 0.6667, 1.0, 0.4977], ["Si", 0.8333, 0.3333, 0.4977], ["Si", 0.0, 0.6667, 0.4977], ["Si", 0.0, 0.1667, 0.4977], ["C", 0.1667, 0.6667, 0.4837], ["C", 0.3333, 0.0, 0.4837], ["C", 0.1667, 0.1667, 0.4837], ["C", 0.3333, 0.5, 0.4837], ["C", 0.5, 0.8333, 0.4837], ["C", 0.5, 0.3333, 0.4837], ["C", 0.6667, 0.6667, 0.4837], ["C", 0.8333, 0.0, 0.4837], ["C", 0.6667, 0.1667, 0.4837], ["C", 0.8333, 0.5, 0.4837], ["C", 0.0, 0.8333, 0.4837], ["C", 0.0, 0.3333, 0.4837], ["Si", 0.1667, 0.6667, 0.4417], ["Si", 0.3333, 0.0, 0.4417], ["Si", 0.1667, 0.1667, 0.4417], ["Si", 0.3333, 0.5, 0.4417], ["Si", 0.5, 0.8333, 0.4417], ["Si", 0.5, 0.3333, 0.4417], ["Si", 0.6667, 0.6667, 0.4417], ["Si", 0.8333, 0.0, 0.4417], ["Si", 0.6667, 0.1667, 0.4417], ["Si", 0.8333, 0.5, 0.4417], ["Si", 0.0, 0.8333, 0.4417], ["Si", 0.0, 0.3333, 0.4417], ["C", 1.0, 0.5, 0.4278], ["C", 0.1667, 0.8333, 0.4278], ["C", 0.0, 0.0, 0.4278], ["C", 0.1667, 0.3333, 0.4278], ["C", 0.3333, 0.6667, 0.4278], ["C", 0.3333, 0.1667, 0.4278], ["C", 0.5, 0.5, 0.4278], ["C", 0.6667, 0.8333, 0.4278], ["C", 0.5, 1.0, 0.4278], ["C", 0.6667, 0.3333, 0.4278], ["C", 0.8333, 0.6667, 0.4278], ["C", 0.8333, 0.1667, 0.4278], ["Si", 1.0, 0.5, 0.3856], ["Si", 0.1667, 0.8333, 0.3856], ["Si", 0.0, 0.0, 0.3856], ["Si", 0.1667, 0.3333, 0.3856], ["Si", 0.3333, 0.6667, 0.3856], ["Si", 0.3333, 0.1667, 0.3856], ["Si", 0.5, 0.5, 0.3856], ["Si", 0.6667, 0.8333, 0.3856], ["Si", 0.5, 1.0, 0.3856], ["Si", 0.6667, 0.3333, 0.3856], ["Si", 0.8333, 0.6667, 0.3856], ["Si", 0.8333, 0.1667, 0.3856], ["C", 0.1667, 0.6667, 0.3716], ["C", 0.3333, 0.0, 0.3716], ["C", 0.1667, 0.1667, 0.3716], ["C", 0.3333, 0.5, 0.3716], ["C", 0.5, 0.8333, 0.3716], ["C", 0.5, 0.3333, 0.3716], ["C", 0.6667, 0.6667, 0.3716], ["C", 0.8333, 0.0, 0.3716], ["C", 0.6667, 0.1667, 0.3716], ["C", 0.8333, 0.5, 0.3716], ["C", 0.0, 0.8333, 0.3716], ["C", 0.0, 0.3333, 0.3716], ["H", 0.1667, 0.6667, 0.3478], ["H", 0.3333, 0.0, 0.3478], ["H", 0.1667, 0.1667, 0.3478], ["H", 0.3333, 0.5, 0.3478], ["H", 0.5, 0.8333, 0.3478], ["H", 0.5, 0.3333, 0.3478], ["H", 0.6667, 0.6667, 0.3478], ["H", 0.8333, 0.0, 0.3478], ["H", 0.6667, 0.1667, 0.3478], ["H", 0.8333, 0.5, 0.3478], ["H", 0.0, 0.8333, 0.3478], ["H", 0.0, 0.3333, 0.3478], ["Si", 0.9994, 0.4954, 0.0001], ["Si", 0.1665, 0.8271, 0.9999], ["Si", 0.9999, 0.9989, 0.0013], ["Si", 0.1631, 0.3374, 0.9988], ["Si", 0.3363, 0.6695, 0.0014], ["Si", 0.3286, 0.1627, 0.9996], ["Si", 0.4969, 0.4983, 0.9988], ["Si", 0.666, 0.8307, 0.0034], ["Si", 0.4986, 0.9996, 0.9999], ["Si", 0.6623, 0.3282, 0.9976], ["Si", 0.8298, 0.6631, 0.9978], ["Si", 0.8305, 0.1609, 0.0011], ["C", 0.1655, 0.6623, 0.0145], ["C", 0.3298, 0.9963, 0.014], ["C", 0.165, 0.1693, 0.013], ["C", 0.3317, 0.4995, 0.0134], ["C", 0.5012, 0.8345, 0.0149], ["C", 0.498, 0.331, 0.0127], ["C", 0.6655, 0.6631, 0.014], ["C", 0.8331, 0.9975, 0.016], ["C", 0.6662, 0.166, 0.0134], ["C", 0.8312, 0.4971, 0.0121], ["C", 0.9995, 0.8298, 0.0124], ["C", 0.9961, 0.3293, 0.0142], ["Si", 0.1663, 0.6658, 0.0562], ["Si", 0.3326, 0.9992, 0.0558], ["Si", 0.1666, 0.1678, 0.0556], ["Si", 0.3329, 0.4995, 0.0557], ["Si", 0.5001, 0.8338, 0.0565], ["Si", 0.5, 0.3329, 0.0552], ["Si", 0.6666, 0.6654, 0.056], ["Si", 0.8334, 0.9999, 0.057], ["Si", 0.6665, 0.167, 0.0557], ["Si", 0.8324, 0.4992, 0.0551], ["Si", 0.9998, 0.8322, 0.0555], ["Si", 0.9993, 0.3325, 0.0561], ["C", 0.1667, 0.5, 0.0699], ["C", 0.3333, 0.8333, 0.0699], ["C", 0.1667, 1.0, 0.0699], ["C", 0.3333, 0.3333, 0.0699], ["C", 0.5, 0.6667, 0.0699], ["C", 0.5, 0.1667, 0.0699], ["C", 0.6667, 0.5, 0.0699], ["C", 0.8333, 0.8333, 0.0699], ["C", 0.6667, 1.0, 0.0699], ["C", 0.8333, 0.3333, 0.0699], ["C", 0.0, 0.6667, 0.0699], ["C", 0.0, 0.1667, 0.0699], ["Si", 0.1667, 0.5, 0.112], ["Si", 0.3333, 0.8333, 0.112], ["Si", 0.1667, 1.0, 0.112], ["Si", 0.3333, 0.3333, 0.112], ["Si", 0.5, 0.6667, 0.112], ["Si", 0.5, 0.1667, 0.112], ["Si", 0.6667, 0.5, 0.112], ["Si", 0.8333, 0.8333, 0.112], ["Si", 0.6667, 1.0, 0.112], ["Si", 0.8333, 0.3333, 0.112], ["Si", 0.0, 0.6667, 0.112], ["Si", 0.0, 0.1667, 0.112], ["C", 0.1667, 0.6667, 0.1261], ["C", 0.3333, 0.0, 0.1261], ["C", 0.1667, 0.1667, 0.1261], ["C", 0.3333, 0.5, 0.1261], ["C", 0.5, 0.8333, 0.1261], ["C", 0.5, 0.3333, 0.1261], ["C", 0.6667, 0.6667, 0.1261], ["C", 0.8333, 0.0, 0.1261], ["C", 0.6667, 0.1667, 0.1261], ["C", 0.8333, 0.5, 0.1261], ["C", 0.0, 0.8333, 0.1261], ["C", 0.0, 0.3333, 0.1261], ["Si", 0.1667, 0.6667, 0.1681], ["Si", 0.3333, 0.0, 0.1681], ["Si", 0.1667, 0.1667, 0.1681], ["Si", 0.3333, 0.5, 0.1681], ["Si", 0.5, 0.8333, 0.1681], ["Si", 0.5, 0.3333, 0.1681], ["Si", 0.6667, 0.6667, 0.1681], ["Si", 0.8333, 0.0, 0.1681], ["Si", 0.6667, 0.1667, 0.1681], ["Si", 0.8333, 0.5, 0.1681], ["Si", 0.0, 0.8333, 0.1681], ["Si", 0.0, 0.3333, 0.1681], ["C", 1.0, 0.5, 0.1819], ["C", 0.1667, 0.8333, 0.1819], ["C", 0.0, 0.0, 0.1819], ["C", 0.1667, 0.3333, 0.1819], ["C", 0.3333, 0.6667, 0.1819], ["C", 0.3333, 0.1667, 0.1819], ["C", 0.5, 0.5, 0.1819], ["C", 0.6667, 0.8333, 0.1819], ["C", 0.5, 1.0, 0.1819], ["C", 0.6667, 0.3333, 0.1819], ["C", 0.8333, 0.6667, 0.1819], ["C", 0.8333, 0.1667, 0.1819], ["Si", 1.0, 0.5, 0.2241], ["Si", 0.1667, 0.8333, 0.2241], ["Si", 0.0, 0.0, 0.2241], ["Si", 0.1667, 0.3333, 0.2241], ["Si", 0.3333, 0.6667, 0.2241], ["Si", 0.3333, 0.1667, 0.2241], ["Si", 0.5, 0.5, 0.2241], ["Si", 0.6667, 0.8333, 0.2241], ["Si", 0.5, 1.0, 0.2241], ["Si", 0.6667, 0.3333, 0.2241], ["Si", 0.8333, 0.6667, 0.2241], ["Si", 0.8333, 0.1667, 0.2241], ["C", 0.1667, 0.6667, 0.2381], ["C", 0.3333, 0.0, 0.2381], ["C", 0.1667, 0.1667, 0.2381], ["C", 0.3333, 0.5, 0.2381], ["C", 0.5, 0.8333, 0.2381], ["C", 0.5, 0.3333, 0.2381], ["C", 0.6667, 0.6667, 0.2381], ["C", 0.8333, 0.0, 0.2381], ["C", 0.6667, 0.1667, 0.2381], ["C", 0.8333, 0.5, 0.2381], ["C", 0.0, 0.8333, 0.2381], ["C", 0.0, 0.3333, 0.2381], ["H", 0.1667, 0.6667, 0.2619], ["H", 0.3333, 0.0, 0.2619], ["H", 0.1667, 0.1667, 0.2619], ["H", 0.3333, 0.5, 0.2619], ["H", 0.5, 0.8333, 0.2619], ["H", 0.5, 0.3333, 0.2619], ["H", 0.6667, 0.6667, 0.2619], ["H", 0.8333, 0.0, 0.2619], ["H", 0.6667, 0.1667, 0.2619], ["H", 0.8333, 0.5, 0.2619], ["H", 0.0, 0.8333, 0.2619], ["H", 0.0, 0.3333, 0.2619], ["O", 0.3679, 0.6826, 0.643], ["Y", 0.077, 0.9021, 0.8567], ["O", 0.839, 0.1728, 0.6477], ["Y", 0.9191, 0.4164, 0.7474], ["O", 0.9348, 0.9625, 0.8239], ["Si", 0.4079, 0.1526, 0.7355], ["O", 0.0117, 0.6686, 0.8747], ["O", 0.6082, 0.8049, 0.7927], ["O", 0.6576, 0.3197, 0.9603], ["O", 0.3577, 0.8143, 0.7937], ["O", 0.1986, 0.5561, 0.686], ["O", 0.1972, 0.3911, 0.6452], ["Y", 0.0545, 0.8243, 0.7426], ["O", 0.7073, 0.3312, 0.7798], ["O", 0.344, 0.1718, 0.6488], ["O", 0.671, 0.6996, 0.8504], ["Y", 0.3936, 0.0142, 0.8157], ["Y", 0.6699, 0.1609, 0.6802], ["O", 0.194, 0.0243, 0.8115], ["O", 0.9482, 0.1019, 0.6991], ["O", 0.3488, 0.6953, 0.9651], ["O", 0.6765, 0.068, 0.742], ["O", 0.1691, 0.802, 0.9631], ["O", 0.0708, 0.3436, 0.7363], ["O", 0.4485, 0.7449, 0.8419], ["Y", 0.8019, 0.0747, 0.8218], ["O", 0.9813, 0.9529, 0.7697], ["O", 0.8498, 0.3555, 0.7025], ["Si", 0.9781, 0.5917, 0.8415], ["O", 0.9323, 0.3431, 0.9171], ["O", 0.473, 0.5067, 0.6466], ["O", 0.4256, 0.3106, 0.7374], ["O", 0.323, 0.4138, 0.6943], ["O", 0.3122, 0.8361, 0.7025], ["Y", 0.5503, 0.8196, 0.7327], ["Si", 0.5941, 0.7854, 0.864], ["O", 0.3449, 0.5523, 0.7965], ["O", 0.498, 0.512, 0.9631], ["O", 0.8259, 0.6813, 0.646], ["Y", 0.7677, 0.7246, 0.8026], ["O", 0.6997, 0.9611, 0.8633], ["Si", 0.8315, 0.9879, 0.9527], ["Y", 0.4463, 0.1273, 0.934], ["O", 0.7665, 0.8219, 0.7249], ["O", 0.0691, 0.6291, 0.7268], ["O", 0.9858, 0.4837, 0.6462], ["O", 0.2816, 0.912, 0.8567], ["Y", 0.8467, 0.8917, 0.6769], ["O", 0.968, 0.7137, 0.8209], ["Y", 0.9248, 0.1062, 0.7449], ["Y", 0.549, 0.4477, 0.8633], ["Y", 0.9189, 0.5949, 0.6768], ["O", 0.2384, 0.0321, 0.7313], ["O", 0.0059, 0.8234, 0.6972], ["Y", 0.0282, 0.3169, 0.6809], ["O", 0.0031, 0.487, 0.9634], ["O", 0.8174, 0.9565, 0.9181], ["O", 0.6563, 0.8333, 0.6432], ["Si", 0.2444, 0.27, 0.8893], ["O", 0.5117, 0.7089, 0.8947], ["O", 0.3182, 0.1514, 0.9638], ["O", 0.7068, 0.5543, 0.7033], ["O", 0.818, 0.6519, 0.961], ["Si", 0.2658, 0.7516, 0.9433], ["O", 0.5528, 0.6051, 0.7458], ["O", 0.3217, 0.6474, 0.7389], ["O", 0.479, 0.1571, 0.7022], ["O", 0.6135, 0.0705, 0.8043], ["O", 0.8247, 0.6491, 0.7569], ["Y", 0.9233, 0.157, 0.8917], ["O", 0.659, 0.3348, 0.6496], ["Si", 0.7092, 0.6476, 0.7323], ["O", 0.8293, 0.1323, 0.9644], ["O", 0.6858, 0.8434, 0.9662], ["Si", 0.6599, 0.1502, 0.7722], ["Si", 0.0891, 0.4202, 0.9356], ["O", 0.0225, 0.0052, 0.6462], ["Y", 0.318, 0.4384, 0.7468], ["O", 0.8503, 0.2146, 0.7785], ["Si", 0.6799, 0.3731, 0.8139], ["Y", 0.1651, 0.3921, 0.8262], ["Y", 0.6302, 0.6611, 0.9315], ["Si", 0.0667, 0.047, 0.7991], ["O", 0.3338, 0.8675, 0.9165], ["O", 0.1095, 0.2124, 0.792], ["O", 0.4961, 0.9642, 0.6467], ["Y", 0.2685, 0.7227, 0.8765], ["O", 0.1515, 0.3605, 0.9626], ["O", 0.9607, 0.2429, 0.8476], ["O", 0.4747, 0.6875, 0.6865], ["O", 0.1172, 0.5674, 0.8373], ["O", 0.4939, 0.0034, 0.9642], ["O", 0.1489, 0.8064, 0.646], ["Si", 0.4366, 0.7272, 0.8039], ["Y", 0.8304, 0.4868, 0.9322], ["O", 0.6273, 0.9413, 0.6895], ["O", 0.6827, 0.5198, 0.9032], ["Y", 0.2336, 0.9739, 0.6782], ["O", 0.3079, 0.3783, 0.8595], ["O", 0.3887, 0.2675, 0.8996], ["Y", 0.4986, 0.3683, 0.6823], ["O", 0.5484, 0.2533, 0.8343], ["O", 0.1105, 0.1079, 0.8805], ["O", 0.1799, 0.5955, 0.9224], ["O", 0.8299, 0.4365, 0.8343], ["Si", 0.3393, 0.5341, 0.6679], ["O", 0.6397, 0.4996, 0.8131], ["Si", 0.2305, 0.6703, 0.713], ["O", 0.1567, 0.3363, 0.9083], ["O", 0.9782, 0.9954, 0.965], ["O", 0.4808, 0.1113, 0.7631], ["Si", 0.5207, 0.8285, 0.663]]}, "definitions": "The barrier for holes is the channel's valence edge less the insulator's, and that for electrons is the insulator's conduction edge less the channel's. By our own rule, the glass's valence edge passes over one filled level for every 20 anions, which in oxides usually puts it 0.2 to 0.7 eV under the highest, and with nitrogen can put it further. Its conduction edge passes over up to as many empty levels that are spread over fewer than ten atoms.", "run_times": ["r²SCAN and HSE06 on the channel's crystal (8 atoms): 8 s on 16 vCPUs (Intel Xeon).", "melt, quench and vibrations of the glass with PET-MAD, 6 runs (108 atoms): 786 to 2,354 s each on 4 vCPUs (AMD EPYC, Intel Xeon).", "r²SCAN relaxation of the glass in the DFT code, 6 runs (108 atoms): 112 to 362 s each on 16 vCPUs (AMD EPYC, Intel Xeon).", "levels of the glass in the DFT code, once with HSE06 and twice with dielectric-dependent PBE0, 6 runs (108 atoms): 221 to 355 s each on 16 vCPUs (AMD EPYC, Intel Xeon).", "melt and quench of the insulator on the channel with PET-MAD, 10 runs (280 atoms): 1,145 to 2,139 s each on 16 vCPUs (AMD EPYC, Intel Xeon).", "r²SCAN relaxation of the stack in the DFT code, 10 runs (376 atoms): 181 to 586 s each on 16 vCPUs (AMD EPYC, Intel Xeon)."]}